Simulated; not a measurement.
{"formula": "La2MgS3", "space_group": "P-3m1", "property": "Bader charges", "method": {"name": "r²SCAN, with Bader's analysis of the density", "program": "our DFT code", "known_error": "In our tests on over 100 crystals, our DFT code's and VASP's mean charges of an element differed by 0.01 e in the median, and by about 0.3 e at most, in perchlorates, where our DFT code's match a calculation with all the electrons."}, "notes": ["Sites are numbered by element in the order of the structure's list, and are given only where an element's atoms differ by 0.05 e or more.", "A Bader charge is not an oxidation state: in a salt it's usually smaller, and in an alloy it also counts how the atoms share the space.", "Our own script averages the atoms' charges, and gives any maximum of the density on a bond between two like atoms of a non-metal or metalloid to those atoms.", "Electrons between the atoms, as in an electride, count as an atom's unless the density has a maximum there."], "values": {"mean_charges_e": {"La": 1.55, "Mg": 1.71, "S": -1.61}, "charges_of_unlike_sites_e": {"S1": -1.65, "S2": -1.58}, "mean_basin_volumes_Å3": {"La": 22.4, "Mg": 6.1, "S": 29.1}}, "structure": {"cell": {"a": 3.981, "c": 10.077}, "sites": [["La", "2d", "1/3", "2/3", 0.3311], ["Mg", "1a", 0, 0, 0], ["S", "1b", 0, 0, 0.5], ["S", "2d", "1/3", "2/3", 0.861]], "relaxed_in": "r²SCAN", "starting_structure": "a calculated one from the Open Quantum Materials Database"}, "ground_state": {"method": "r²SCAN", "program": "our DFT code", "energy_above_hull_meV_per_atom": 86, "magnetic_order": "none"}, "run_times": {"this_property": ["Our DFT code, r²SCAN single point with Bader charges (6 atoms, 735 k-points): 12 s on 4 vCPUs (AMD EPYC)."]}}